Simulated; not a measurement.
{"formula": "SrTe2", "space_group": "Pnma", "property": "refractive index and optical absorption", "method": {"name": "r²SCAN+rVV10 by independent particles, moved to HSE06's gap, without excitons, local fields, phonons or spin–orbit coupling", "program": "dft", "known_error": "In our tests on 54 crystals with direct gaps over 1.2 eV, it missed the refractive index measured below the gap by 3% on average, while Abbe numbers were about a quarter too high, and absorption near the edge was often only half the measured."}, "notes": ["If p, d or f levels of Te form a band edge, spin–orbit coupling mixes them, which can shrink the spread between polarisations.", "Coordinates of k are in the reciprocal axes of the conventional cell.", "The remaining notes are on the crystal's structure and ground state.", "Without spin–orbit coupling, a narrow gap in r²SCAN+rVV10 of a compound of Sb, Te, Hg or Tl can be too wide as well as too narrow.", "With spin–orbit coupling a gap in r²SCAN+rVV10 is usually too narrow, so it needn't be nearer the real one than the gap without."], "caution": "Some of these results are doubtful; see the notes after them.", "structure": {"cell": {"a": 8.038, "b": 4.42, "c": 11.132}, "sites": [["Sr", "4c", 0.1926, 0.25, 0.1495], ["Te", "4c", 0.1084, 0.25, 0.4541], ["Te", "4c", 0.12, 0.25, 0.8396]], "relaxed_in": "r²SCAN+rVV10", "starting_structure": "a calculated one from the Alexandria database"}, "values": {"refractive_index_at_long_wavelengths": 4.11, "electronic_permittivity": 16.9, "refractive_index_at_589_nm": 4.21, "refractive_index_at_589_nm_by_polarisation": {"along a": 4.63, "along b": 4.87, "along c": 3.33}, "birefringence_at_long_wavelengths": 1.667, "birefringence_at_589_nm": 1.534, "abbe_number": null, "onset_of_direct_absorption_at_1_per_μm_eV": 1.09, "onset_above_band_gap_eV": 0.12, "onset_of_direct_absorption_at_10_per_μm_eV": 1.31, "direct_absorption_at_589_nm_per_μm": 60, "efficiency_of_an_ideal_solar_cell_0.5_μm_thick_by_direct_absorption_percent": 27.4}, "ground_state": {"method": "r²SCAN+rVV10", "program": "dft", "energy_above_hull_meV_per_atom": 33, "magnetic_order": "none"}, "notes_on_the_results": {"notes": ["Every transition is moved up by 0.21 eV, which makes the least direct gap 1.06 eV, as in HSE06. The band gap in HSE06 is 0.97 eV, and without phonons nothing is absorbed between the two.", "The transition across r²SCAN+rVV10's least direct gap, at a point near k = (0.32, 0, 0), is allowed: its Kane energy 2|p|²/m is 1.37 eV, as a mean over polarisations (4.1 along a, 0.00 along b and 0.00 along c).", "Some polarisation reaches 1 per μm at 1.06 eV, and at 1.22 eV all of them do, a spread of 0.15 eV. By axis, it is first reached at 1.06 eV along a, 1.20 eV along b and 1.22 eV along c.", "Up to 8 eV, the mean ε₂, smoothed by 0.1 eV, has peaks of 24 at 1.7 eV and 7.9 at 5.7 eV.", "Light of 589 nm lies above the direct gap, so the index there is the real part of a complex one, which we haven't tested and which can change fast with the wavelength. The mean index doesn't rise from 656 nm to 486, where it is 4.12 and 2.91, so it has no Abbe number.", "Sunlight (AM1.5G) offers 50.1 mA/cm² above the band gap of 0.97 eV, of which a film 500 nm thick on a mirror, with no reflection at its front, absorbs 44.2 by direct transitions. With only the radiative loss of a perfect absorber with that gap, a film's efficiency would be 27.4%.", "Spin–orbit coupling, which is left out, narrows the least direct gap by 0.25 eV, and may move the onsets by as much.", "The onsets share the error of HSE06's gap. In our tests on 27 semiconductors to which it gave under 1 eV, HSE06 missed the measured gap by 0.2 eV on average.", "The remaining notes are on the crystal's structure and ground state.", "Another structure of this formula, one built by analogy with a form of BaTe₂, in space group I4/mcm, lies 20 meV per atom below the crystal."]}, "run_times": {"this_property": ["HSE06 single point with band energies (12 atoms, 54 k-points, bands at 5 k-points): 26 s on 32 vCPUs (AMD EPYC).", "r²SCAN+rVV10 single point with independent-particle optics (12 atoms, 96 k-points, 48-point k-mesh for the optics, 173 bands, k·p interpolation between the k-points): 2.1 min on 4 vCPUs (AMD EPYC).", "r²SCAN+rVV10 single point with independent-particle optics (12 atoms, 96 k-points, 1 k-point for the optics, 40 empty bands): 48 s on 4 vCPUs (AMD EPYC).", "Together these used 25 vCPU-minutes."]}}